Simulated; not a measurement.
{"formula": "Mn6AlSi", "space_group": "P4/mmm", "property": "magnetic moments under pressure", "method": {"name": "r²SCAN, from cells of slightly less and more volume with the shape and atoms relaxed, at 0 K", "program": "dft", "known_error": "In our tests of r²SCAN on three strongly magnetic metals, the net moment's fall with pressure was within 12% of the measured one in two of them, but three times too small in YFe₂, and in 29 crystals whose d ln m/d ln V was 1 or more, another meta-GGA found no magnetic order in half, and typically differed by a factor of two in the rest."}, "notes": ["r²SCAN can give V, Cr or Mn moments that are too large, or that the real metal lacks, and may then make it far too soft. In one test, on ten metals in which a third or more of the atoms were of those elements and had at least 1 μB, three bulk moduli were 24 to 43% below the measured ones, and the rest within 18%.", "The remaining notes are on the crystal's structure and ground state.", "r²SCAN can give a metal moments that are too large, or that the real one lacks, and can choose the wrong order.", "r²SCAN's large moments on Mn made several metals' volumes over 5% too large in our tests."], "caution": "The crystal's structure or ground state is in some doubt; see the notes after the results.", "values": {"log_moment_slope_with_log_volume": 1.04, "hydrostatic_bulk_modulus_GPa": 126}, "structure": {"cell": {"a": 3.766, "c": 7.148}, "sites": [["Mn", "1a", 0, 0, 0], ["Mn", "1d", 0.5, 0.5, 0.5], ["Mn", "4i", 0, 0.5, 0.2425], ["Al", "1b", 0, 0, 0.5], ["Si", "1c", 0.5, 0.5, 0]], "relaxed_in": "r²SCAN", "starting_structure": "a calculated one from the Open Quantum Materials Database"}, "ground_state": {"method": "r²SCAN", "program": "dft", "energy_above_hull_meV_per_atom": 1, "magnetic_order": "ferrimagnetic"}, "notes_on_the_results": {"notes": ["With 2% less and more volume (steps of 0.02 in ln V), and the shape and atoms relaxed, in the same magnetic order, the pressure changes by +2.64 and −2.40 GPa, which is a bulk modulus of 126 GPa. Each 1% of volume changes a by 0.30% and c by 0.39%.", "The integral of the spin density's size, which is 2.30 μB per atom, changes by −2.10% when squeezed and by +2.06% when stretched, so d ln m/d ln V is 1.04. The net moment changes by −0.030 and +0.030 μB per formula unit.", "The remaining notes are on the crystal's structure and ground state.", "The crystal's relaxation moved far from the starting structure."]}, "run_times": {"this_property": ["r²SCAN relaxation in a fixed cell, 5 runs (8 atoms, 968 k-points, spin-polarised): from 10 s (1 step) to 20 s (3 steps) on 16 vCPUs (AMD EPYC), summing to 73 s."]}}